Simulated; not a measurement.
{"formula": "YbO(OH)", "space_group": "P2_1/m", "property": "band gap", "method": {"name": "HSE06, without phonons or spin–orbit coupling", "program": "dft", "known_error": "We have no test on such magnets, and in our tests on 44 magnetic insulators of 3d metals HSE06 missed the measured gap by 0.7 eV on average."}, "notes": ["Whether the gap is direct is judged in the zone of the magnetic cell, which is twice as large as the crystal's primitive cell and folds its bands.", "Spin–orbit coupling, which is left out, splits a partly filled f shell, and may change this gap markedly.", "The remaining notes are on the crystal's structure and ground state.", "r²SCAN binds trivalent Yb too weakly, by about 0.6 eV for each Yb atom beyond its usual error, and divalent YbCl₂ by 0.4, in our tests against measurement. It also puts Yb's filled 4f levels too high, which narrows the gap of a compound of divalent Yb or closes it.", "r²SCAN can choose the wrong magnetic order, or give one to a crystal that really has none."], "caution": "The crystal's structure or ground state is in some doubt; see the notes after the results.", "values": {"band_gap_eV": 4.6, "gap_type": "indirect", "least_direct_gap_eV": 4.64, "band_gap_with_spin_orbit_eV": null}, "structure": {"cell": {"a": 4.26, "b": 3.563, "c": 5.839, "beta": 109.07}, "sites": [["Yb", "2e", 0.1696, 0.25, 0.3116], ["O", "2e", 0.7335, 0.25, 0.4453], ["O", "2e", 0.7512, 0.25, 0.9365], ["H", "2e", 0.5186, 0.25, 0.9188]], "relaxed_in": "r²SCAN", "starting_structure": "a calculated one from the Materials Project"}, "ground_state": {"method": "r²SCAN", "program": "dft", "energy_above_hull_meV_per_atom": 0, "band_gap_eV": 0.7, "band_gap_with_spin_orbit_eV": 0.52, "magnetic_order": "antiferromagnetic", "kind_of_order_is_decided_in_this_method": false}, "notes_on_the_results": {"notes": ["HSE06 with spin–orbit coupling isn't set up here for magnets. The change that the coupling makes in r²SCAN would leave a gap of 4.42 eV, but what it does to this partly filled shell there needn't hold in HSE06.", "The remaining notes are on the crystal's structure and ground state.", "Learned potentials relaxed some other structures of this formula and put them higher, and DFT didn't calculate them, so one may still be lower.", "The magnetic order is undecided, since the lowest states are too close to rank with confidence."]}, "run_times": {"this_property": ["HSE06 single point with band energies (16 atoms, 50 k-points, bands at 7 k-points, spin-polarised): 5.6 min on 16 vCPUs (AMD EPYC)."]}}